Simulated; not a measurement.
{"formula": "Cs3Na2LaCl9", "space_group": "P-3m1", "property": "band gap", "method": {"name": "HSE06, without phonons or spin–orbit coupling", "program": "dft", "known_error": "In our tests HSE06 and r²SCAN disagreed on which magnets are half-metals, as on Co₂MnSi and Co₂FeSi, and we have no test of one spin's gap against measurement."}, "notes": ["HSE06 exaggerates a metal's splitting of the spins, and can make a half-metal of one that really has no such gap, or no moments.", "The calculation keeps the crystal's symmetry, so it could miss a gap that needs orbitals or charges to order, or atoms to pair.", "The remaining notes are on the crystal's structure and ground state.", "Without a U, r²SCAN+rVV10 can turn an insulating oxide or halide with moments into a metal.", "r²SCAN+rVV10 can give a metal moments that are too large, or that the real one lacks, and can choose the wrong order."], "caution": "The crystal's structure or ground state is in some doubt; see the notes after the results.", "values": {"band_gap_eV": 0.0, "gap_of_one_spin_eV": 6.65, "sizes_of_the_largest_moments_within_atomic_spheres_μB": {"Cl": 0.29}}, "structure": {"cell": {"a": 7.545, "c": 9.609}, "sites": [["Cs", "1a", 0, 0, 0], ["Cs", "2d", "1/3", "2/3", 0.3236], ["Na", "2d", "1/3", "2/3", 0.8354], ["La", "1b", 0, 0, 0.5], ["Cl", "3e", 0.5, 0, 0], ["Cl", "6i", 0.1697, 0.8303, 0.6686]], "relaxed_in": "r²SCAN+rVV10", "starting_structure": "a calculated one from the Alexandria database"}, "ground_state": {"method": "r²SCAN+rVV10", "program": "dft", "energy_above_hull_meV_per_atom": 84, "band_gap_eV": 0.0, "magnetic_order": "ferromagnetic", "kind_of_order_is_decided_in_this_method": false}, "notes_on_the_results": {"notes": ["It is a half-metal in HSE06: the majority spin has a gap of 6.65 eV, with the Fermi level about 0.5 eV above the gap's lower edge.", "In r²SCAN+rVV10 it is a half-metal too.", "The remaining notes are on the crystal's structure and ground state.", "The magnetic order is undecided, since the lowest states are too close to rank with confidence.", "The ground state's Fermi level lies about 0.1 eV below a gap of about 5.2 eV, with 1 hole between them for every 15 atoms."]}, "run_times": {"this_property": ["HSE06 single point with band energies (15 atoms, 36 k-points, bands at 3 k-points, spin-polarised): 90 s on 16 vCPUs (Intel Xeon)."]}}